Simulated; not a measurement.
{"series": "Se replaced by S (1 for each (1×1) cell), on bare (0001) faces of the class: layered", "what_changes": "the material, and with it the slab's cell and thickness", "about": "These values are gathered from the members' own records, and the series may have further members that aren't given here. A pair of members is compared in the methods that have both. The methods disagree on it if two put it in opposite orders, each by more than any stated margin, and it's otherwise too close to tell if one is within that margin. Signs are counted likewise. A percentage is null where the mean size is within the margin. Agreement between methods doesn't show that they're right.", "quantities": [{"quantity": "the mean energy of Se(surface) + H₂S(g) → S(surface) + H₂Se(g), in eV", "methods_and_checks": ["r²SCAN+rVV10, on the lowest structures that a search on learned potentials and DFT's relaxations found. A mean or a change counts from the starting surface. RPBE, rev-vdW-DF2 and HSE06 are single points on the r²SCAN+rVV10 structures and lattice, and of those only rev-vdW-DF2 has dispersion. The cell keeps the untreated lattice, so a modified layer can be strained. Energies have no zero-point, thermal or spin–orbit terms, and none is a barrier. These values haven't been checked against measurements."], "members": [{"member": "a monolayer of MoSe₂, at 10.6 per nm²", "note": "The added atoms lie on the surface, and break none of its back bonds.", "r²SCAN+rVV10": 0.2, "RPBE": 0.14, "rev-vdW-DF2": 0.16, "HSE06": 0.23}, {"member": "a monolayer of WSe₂, at 10.6 per nm²", "note": "The added atoms lie on the surface, and break none of its back bonds.", "r²SCAN+rVV10": 0.1, "RPBE": 0.04, "rev-vdW-DF2": 0.07, "HSE06": 0.13}], "agreement": {"margin": 0.03, "all methods": {"on_each_member's_sign": {"agree": 2, "disagree": 0}, "on_each_pair's_order": {"agree": 1, "disagree": 0}}, "RPBE against r²SCAN+rVV10": {"on_each_member's_sign": {"agree": 2, "disagree": 0}, "on_each_pair's_order": {"agree": 1, "disagree": 0}, "mean_difference": -0.06, "mean_absolute_difference_as_percent_of_the_mean_size": 40.0, "mean_absolute_difference_in_changes_between_members_as_percent_of_their_mean_size": 0.0}, "rev-vdW-DF2 against r²SCAN+rVV10": {"on_each_member's_sign": {"agree": 2, "disagree": 0}, "on_each_pair's_order": {"agree": 1, "disagree": 0}, "mean_difference": -0.035, "mean_absolute_difference_as_percent_of_the_mean_size": 23.3, "mean_absolute_difference_in_changes_between_members_as_percent_of_their_mean_size": 10.0}, "HSE06 against r²SCAN+rVV10": {"on_each_member's_sign": {"agree": 2, "disagree": 0}, "on_each_pair's_order": {"agree": 1, "disagree": 0}, "mean_difference": 0.03, "mean_absolute_difference_as_percent_of_the_mean_size": 20.0, "mean_absolute_difference_in_changes_between_members_as_percent_of_their_mean_size": 0.0}}}, {"quantity": "the rise of the vacuum level over the slab's inside, in eV", "methods_and_checks": ["r²SCAN+rVV10, on the lowest structures that a search on learned potentials and DFT's relaxations found. A mean or a change counts from the starting surface. RPBE, rev-vdW-DF2 and HSE06 are single points on the r²SCAN+rVV10 structures and lattice, and of those only rev-vdW-DF2 has dispersion. The cell keeps the untreated lattice, so a modified layer can be strained. Energies have no zero-point, thermal or spin–orbit terms, and none is a barrier. These values haven't been checked against measurements."], "members": [{"member": "a monolayer of MoSe₂, at 10.6 per nm²", "r²SCAN+rVV10": 0.74, "RPBE": 0.77, "rev-vdW-DF2": 0.74, "HSE06": 0.78}, {"member": "a monolayer of WSe₂, at 10.6 per nm²", "r²SCAN+rVV10": 0.71, "RPBE": 0.73, "rev-vdW-DF2": 0.71, "HSE06": 0.74}], "agreement": {"margin": 0.03, "all methods": {"on_each_member's_sign": {"agree": 2, "disagree": 0}, "on_each_pair's_order": {"agree": 0, "disagree": 0, "too_close_to_tell": 1}}, "RPBE against r²SCAN+rVV10": {"on_each_member's_sign": {"agree": 2, "disagree": 0}, "on_each_pair's_order": {"agree": 0, "disagree": 0, "too_close_to_tell": 1}, "mean_difference": 0.025, "mean_absolute_difference_as_percent_of_the_mean_size": 3.4, "mean_absolute_difference_in_changes_between_members_as_percent_of_their_mean_size": 33.3}, "rev-vdW-DF2 against r²SCAN+rVV10": {"on_each_member's_sign": {"agree": 2, "disagree": 0}, "on_each_pair's_order": {"agree": 0, "disagree": 0, "too_close_to_tell": 1}, "mean_difference": 0.0, "mean_absolute_difference_as_percent_of_the_mean_size": 0.0, "mean_absolute_difference_in_changes_between_members_as_percent_of_their_mean_size": 0.0}, "HSE06 against r²SCAN+rVV10": {"on_each_member's_sign": {"agree": 2, "disagree": 0}, "on_each_pair's_order": {"agree": 0, "disagree": 0, "too_close_to_tell": 1}, "mean_difference": 0.035, "mean_absolute_difference_as_percent_of_the_mean_size": 4.8, "mean_absolute_difference_in_changes_between_members_as_percent_of_their_mean_size": 33.3}}}]}